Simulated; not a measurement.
{"formula": "Sr2MgGe2O7", "space_group": "P-42_1m", "property": "orbital make-up of the electronic states", "method": {"name": "r²SCAN, with Löwdin's projections of the states", "program": "our DFT code", "known_error": "In our tests on 61 crystals, our DFT code and VASP agreed within 0.05 eV on a centre and 1 point on a share nine times in ten, but another choice of orbitals often changes a share by 10 to 60% of itself, and typically moves a centre by 0.1 eV, or by 0.3 for an early metal's d and 0.7 for a metal's p."}, "notes": ["Our DFT code projects the states on free atoms' orbitals, made orthogonal by Löwdin's method, and our own script averages over energy, so counts and shares are approximate.", "A shell's centre is the mean energy of the middle 80% of its filled states, over all its element's atoms, and its marks are the means around their 10% and 90% points. Its count includes its share of the bonds, so a formally empty shell has one too.", "What a shell has below the lowest energy that is counted, as in the 2s bands of N, O and F, is left out, so its count can be short.", "Energies are from the valence-band top, and states are counted down to −12 eV, or −17 for Ge 4s. A shell may have gaps between its marks, so its centre is a mean and needn't be a level. Weight in a distant band can pull a mark far out, and the centre too.", "The shares of the highest filled and the lowest empty state are means over any states that are degenerate with them. Those within 0.3 eV can differ, since a flatter band nearby can outweigh that state.", "The empty d shell of Sr is projected on for the shares, and not for the counts.", "The d shell of Sr is wide enough to take in part of the neighbours' states, so its weight in the filled states can be too high.", "The remaining notes are on the crystal's structure and ground state.", "The gap in r²SCAN is typically 20 to 30% too narrow, by our tests."], "caution": "Some of these results are doubtful; see the notes after them.", "structure": {"cell": {"a": 8.175, "c": 5.318}, "sites": [["Sr", "4e", 0.1652, 0.6652, 0.4917], ["Mg", "2a", 0, 0, 0], ["Ge", "4e", 0.3572, 0.8572, 0.0505], ["O", "2c", 0, 0.5, 0.8168], ["O", "4e", 0.3616, 0.8616, 0.7261], ["O", "8f", 0.0816, 0.1783, 0.7949]], "relaxed_in": "r²SCAN", "starting_structure": "a calculated one from the Materials Project"}, "values": {"filled_shells": {"Ge 4s": {"electrons_per_atom": 0.5, "centre_eV": -6.07, "lower_mark_eV": -8.0, "upper_mark_eV": -4.6}, "Ge 4p": {"electrons_per_atom": 1.0, "centre_eV": -3.1, "lower_mark_eV": -4.4, "upper_mark_eV": -1.8}, "O 2p": {"electrons_per_atom": 5.2, "centre_eV": -1.43, "lower_mark_eV": -4.1, "upper_mark_eV": -0.2}}, "shares_within_0.3_eV_of_the_valence_band_top_percent": {"O 2p": 96, "Sr 4d": 2, "the rest": 2}, "shares_within_0.3_eV_of_the_conduction_band_bottom_percent": {"O 2p": 12, "Ge 4s": 10, "Sr 4d": 3, "Ge 4p": 1, "the rest": 74}, "shares_of_the_highest_filled_state_percent": {"O 2p": 98, "the rest": 2}, "shares_of_the_lowest_empty_state_percent": {"Ge 4s": 10, "O 2p": 10, "Sr 4d": 2, "the rest": 78}}, "ground_state": {"method": "r²SCAN", "program": "our DFT code", "energy_above_hull_meV_per_atom": 0, "magnetic_order": "none"}, "notes_on_the_results": {"notes": ["The rest of the states lies in shells that aren't named, such as most elements' outer s, or in no orbital, as between the atoms. At the conduction-band bottom it is so large that the named shells are a poor description. Most metals' empty p shells aren't projected on, so their neighbours' counts and shares take in part of that weight."]}, "run_times": {"this_property": ["Our DFT code, r²SCAN single point with density of states, 2 runs (24 atoms, 45 k-points, 539-point k-mesh for the density of states): 43 to 47 s each on 16 vCPUs.", "Of these, the runs added for the analysis of the shells used 13 vCPU-minutes.", "Of these, the runs added for the analysis of the band edges used 11 vCPU-minutes."]}}